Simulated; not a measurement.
{"material": "amorphous SiO₂/largely crystalline HfO₂ with an oxide layer of 50% Ba and 50% Y", "family": "dipole layers between amorphous silica and largely crystalline hafnia", "design": {"dopant": "Y", "codopant": "Ba", "share": 50}, "added_cations_1e14_per_cm2": {"Ba": 3.63, "Y": 3.63}, "method": "Learned potentials made this structure. NEP89 quenched the two films, and PET-MAD relaxed them, and then, with every mass set to 25 u, melted the middle of the stack at 5000 K, held it at 3200 K for 4.5 ps, cooled it to 1400 K in 9 ps and then to 100 K, and relaxed it. r²SCAN at 500 eV (PAW, Γ point, dipole correction) then relaxed it for up to 12 steps, towards 0.12 eV/Å. Atoms tagged 0 stayed where the potentials put them, and those tagged 2 moved as one body. The undoped stacks' and crystalline oxides' values were calculated beforehand in the DFT code, with the same PAW files. A threshold shift is the vacuum step of a blank, which is the same stack with a layer of HfO₂, less this stack's.", "check_against_measurements": "This method missed its check: for six elements, differences between mean shifts were 0.32 V off, where 0.25 was allowed and predicting no change gives 0.44. That supports a large change's direction, and not its size. The other quantities are unchecked. No measured shift was compared for Ba. Measured with Y alone, in other stacks: −0.14 V for 0.1 nm of its oxide, and −0.22 V for 0.7 nm (Zheng et al., IEEE Transactions on Electron Devices, 2022).", "limits": "There is no silicon channel, gate metal or fixed charge, and the layer was put at the interface by hand. The potentials have no explicit long-range electrostatics. PET-MAD's energies favour large dipoles more than r²SCAN's do, so it probably exaggerates differences between layers. The slab's free faces can set its gap. The melt's height is fixed by an assumed volume for each oxide, which the added thickness mostly repeats.", "note": "This is one small glass. Its step scatters from glass to glass by 0.6 to 1.2 V, depending on the layer, so only the mean of many is a prediction. A state's shares are as the DFT code divides it among the atoms, and another division would give other shares.", "zero_of_the_shifts": "The blank only adds HfO₂ to HfO₂, which should shift nothing, yet its vacuum step lies 0.26 ± 0.05 V from that of the stack with no layer, for an unknown cause. So the zero of these shifts is unsure by about that much, and those from the blank were mostly more negative than the measured ones.", "threshold_shift_of_all_cells_V": {"mean": -1.091, "standard_error": 0.063, "cells": 128, "mean_from_the_stack_with_no_layer": -0.827}, "r2SCAN": {"vacuum_step_hafnia_less_silica_eV": -1.343, "slab_gap_eV": 4.27, "highest_filled_state_shares": {"Si": 0.01, "O": 0.92, "Hf": 0.04, "Ba": 0.01, "Y": 0.02}, "lowest_empty_state_shares": {"Si": 0.01, "O": 0.55, "Hf": 0.1, "Ba": 0.16, "Y": 0.17}, "threshold_shift_V": -0.201, "largest_force_left_eV_per_angstrom": 1.156, "dopants": {"Ba": {"effective_coordination_number": 4.29, "oxygen_bond_angstrom": 2.609, "share_of_its_oxygens_on_Si": 0.41, "share_of_its_oxygens_on_Hf": 0.53}, "Y": {"effective_coordination_number": 4.81, "oxygen_bond_angstrom": 2.232, "share_of_its_oxygens_on_Si": 0.4, "share_of_its_oxygens_on_Hf": 0.55}}, "Si_O_Si_bridges": 44, "oxygens_on_one_Si": 8, "O_O_bonds": 0}, "structure_from_the_learned_potentials": {"cell_angstrom": [10.5, 10.5, 30.0], "elements": "Si O Si Si Si O O O O Si O O Si O O O O O Si O O Si O O Si Si O Si O Si O O O O Si O O Si O Si O O O Si Si O Si Si Si O Si O O O Si O O O O O O O O Si O O O O O Si O O Hf O Hf O O O O O O Hf O O O Hf Hf O Hf O O Hf Hf Hf O O Hf O Hf O O Hf Hf Hf O Hf O O O Hf O O Hf Hf Hf O O O O O O Hf O O Hf O O O O O O O O O O Hf O O Hf Hf O O O O Ba Y Y O Y O O Y Ba O O O O Ba O Ba O O", "tags": "000010011100010000011100110110011101101110000110110000111001101111001000221212122212212122222111211121122122221122122121122111222221111112111111111111111111111111", "positions_angstrom": [[8.664, 9.329, 6.493], [10.185, 8.838, 6.432], [7.684, 6.596, 6.346], [7.259, 2.282, 8.772], [7.778, 8.77, 11.894], [2.057, 10.131, 6.414], [5.978, 1.662, 7.978], [2.308, 5.913, 11.492], [4.605, 7.008, 12.292], [2.692, 2.312, 9.405], [9.453, 3.037, 5.499], [3.985, 9.291, 7.889], [4.941, 5.082, 6.519], [10.176, 10.14, 9.915], [10.035, 4.465, 7.748], [1.264, 8.725, 8.478], [8.048, 9.364, 8.013], [1.68, 3.224, 8.545], [7.469, 8.053, 8.812], [3.956, 10.116, 12.691], [3.613, 7.35, 9.801], [2.376, 9.727, 12.505], [6.226, 5.941, 6.003], [8.746, 0.332, 5.882], [5.122, 4.275, 9.387], [3.802, 6.387, 11.109], [8.416, 2.32, 7.656], [9.208, 0.642, 10.756], [4.111, 3.059, 9.522], [5.539, 1.998, 6.432], [4.389, 0.881, 6.162], [10.316, 5.685, 12.528], [0.306, 7.564, 10.669], [7.993, 1.406, 9.954], [3.386, 0.126, 7.203], [2.131, 2.04, 10.899], [0.367, 4.971, 10.121], [2.026, 5.938, 6.366], [9.17, 6.529, 15.179], [5.251, 10.334, 11.711], [6.665, 3.656, 9.469], [6.88, 1.986, 5.509], [7.811, 8.13, 5.744], [4.512, 8.522, 9.19], [0.859, 4.606, 8.662], [10.082, 1.795, 11.468], [1.07, 1.937, 12.169], [1.22, 8.806, 6.856], [0.692, 6.079, 11.274], [4.848, 5.148, 10.708], [9.922, 4.499, 6.119], [8.8, 5.603, 5.724], [1.813, 5.718, 7.967], [5.887, 7.891, 8.671], [8.098, 7.615, 14.562], [1.026, 3.112, 13.237], [2.909, 1.47, 17.277], [4.932, 5.23, 8.122], [3.539, 5.602, 5.901], [2.041, 9.466, 10.926], [1.433, 0.508, 12.923], [0.9, 5.006, 5.603], [4.899, 9.702, 10.26], [0.809, 8.954, 10.0], [7.826, 8.176, 10.379], [8.588, 10.191, 11.928], [4.967, 3.49, 6.208], [1.839, 7.519, 6.113], [2.209, 8.54, 13.541], [8.409, 1.913, 6.085], [7.998, 6.759, 7.96], [3.024, 1.074, 8.447], [6.247, 5.269, 22.975], [7.358, 3.52, 22.685], [4.764, 0.152, 20.411], [10.08, 0.017, 22.487], [6.616, 7.115, 14.907], [7.689, 1.77, 24.499], [5.714, 1.406, 15.794], [4.88, 1.767, 24.451], [10.079, 3.512, 22.483], [3.582, 0.017, 24.074], [3.599, 1.861, 20.626], [2.11, 0.016, 22.682], [7.36, 0.022, 22.685], [1.593, 8.862, 19.006], [0.995, 1.766, 22.964], [6.073, 5.274, 20.837], [0.997, 8.767, 22.967], [2.438, 8.768, 24.497], [2.438, 1.769, 24.49], [8.834, 3.517, 24.072], [0.997, 5.266, 22.965], [9.933, 3.51, 20.336], [8.097, 0.57, 17.608], [10.007, 1.246, 15.711], [6.248, 8.771, 22.973], [5.336, 6.787, 18.296], [9.717, 6.915, 20.408], [3.023, 10.249, 19.437], [4.831, 0.02, 22.491], [4.991, 6.912, 20.287], [2.102, 5.575, 19.32], [8.834, 0.019, 24.074], [7.691, 5.268, 24.501], [2.105, 1.758, 19.24], [10.132, 1.768, 24.443], [4.881, 5.268, 24.45], [2.109, 7.017, 22.683], [6.244, 1.77, 22.974], [5.589, 0.432, 18.562], [2.498, 5.715, 17.407], [3.583, 7.016, 24.075], [3.58, 3.517, 24.074], [4.516, 0.363, 16.886], [10.077, 7.016, 22.483], [4.881, 8.766, 24.446], [5.636, 8.809, 20.797], [2.438, 5.267, 24.496], [8.854, 5.164, 19.843], [6.126, 1.764, 20.744], [8.837, 7.017, 24.075], [7.691, 8.773, 24.5], [0.79, 1.869, 20.861], [4.645, 3.642, 20.332], [0.61, 8.78, 20.847], [4.83, 7.017, 22.49], [10.132, 5.265, 24.44], [4.83, 3.517, 22.491], [2.11, 3.519, 22.678], [10.133, 8.762, 24.443], [4.507, 9.057, 16.143], [2.941, 3.644, 19.048], [8.699, 1.92, 19.904], [2.07, 8.587, 17.118], [3.729, 7.328, 17.098], [0.752, 5.141, 20.839], [7.359, 7.02, 22.69], [9.78, 1.67, 17.56], [7.016, 1.985, 18.705], [3.613, 5.397, 20.639], [0.451, 3.074, 18.601], [5.672, 3.478, 18.569], [0.52, 7.001, 18.908], [0.447, 9.121, 15.222], [7.874, 0.952, 15.185], [9.927, 4.352, 14.077], [8.318, 9.21, 14.982], [4.732, 7.987, 14.115], [0.408, 0.178, 18.657], [5.778, 1.308, 11.826], [9.419, 10.299, 20.392], [7.561, 5.645, 17.453], [8.236, 3.011, 14.091], [6.292, 9.23, 12.42], [8.532, 8.377, 20.011], [8.318, 7.66, 12.902], [3.761, 3.856, 16.401], [8.289, 3.1, 17.48], [6.52, 3.51, 12.376], [4.043, 6.394, 15.439], [3.088, 7.491, 19.429]]}, "structure_after_r2SCAN": {"cell_angstrom": [10.5, 10.5, 30.0], "elements": "Si O Si Si Si O O O O Si O O Si O O O O O Si O O Si O O Si Si O Si O Si O O O O Si O O Si O Si O O O Si Si O Si Si Si O Si O O O Si O O O O O O O O Si O O O O O Si O O Hf O Hf O O O O O O Hf O O O Hf Hf O Hf O O Hf Hf Hf O O Hf O Hf O O Hf Hf Hf O Hf O O O Hf O O Hf Hf Hf O O O O O O Hf O O Hf O O O O O O O O O O Hf O O Hf Hf O O O O Ba Y Y O Y O O Y Ba O O O O Ba O Ba O O", "tags": "000010011100010000011100110110011101101110000110110000111001101111001000221212122212212122222111211121122122221122122121122111222221111112111111111111111111111111", "positions_angstrom": [[8.664, 9.329, 6.493], [10.185, 8.838, 6.432], [7.684, 6.596, 6.346], [7.259, 2.282, 8.772], [7.767, 8.876, 11.881], [2.057, 10.131, 6.414], [5.978, 1.662, 7.978], [2.337, 5.916, 11.528], [4.58, 6.938, 12.512], [2.721, 2.326, 9.376], [9.453, 3.037, 5.499], [3.985, 9.291, 7.889], [4.941, 5.082, 6.519], [10.185, 10.122, 9.898], [10.035, 4.465, 7.748], [1.264, 8.725, 8.478], [8.048, 9.364, 8.013], [1.68, 3.224, 8.545], [7.469, 8.053, 8.812], [3.924, 10.204, 12.594], [3.652, 7.397, 9.92], [2.356, 9.731, 12.484], [6.226, 5.941, 6.003], [8.746, 0.332, 5.882], [5.149, 4.309, 9.401], [3.834, 6.427, 11.222], [8.416, 2.32, 7.656], [9.216, 0.667, 10.686], [4.104, 3.119, 9.549], [5.539, 1.998, 6.432], [4.389, 0.881, 6.162], [10.393, 5.683, 12.624], [0.31, 7.533, 10.682], [7.99, 1.373, 9.894], [3.386, 0.126, 7.203], [2.208, 1.939, 10.852], [0.406, 4.966, 10.145], [2.026, 5.938, 6.366], [9.221, 7.829, 15.645], [5.218, 10.416, 11.601], [6.668, 3.658, 9.474], [6.88, 1.986, 5.509], [7.811, 8.13, 5.744], [4.512, 8.522, 9.19], [0.859, 4.606, 8.662], [10.117, 1.83, 11.357], [1.102, 1.877, 12.046], [1.22, 8.806, 6.856], [0.712, 6.062, 11.323], [4.88, 5.222, 10.705], [9.922, 4.499, 6.119], [8.8, 5.603, 5.724], [1.813, 5.718, 7.967], [5.887, 7.891, 8.671], [8.056, 8.463, 14.696], [1.168, 3.05, 13.105], [2.764, 2.345, 17.382], [4.932, 5.23, 8.122], [3.539, 5.602, 5.901], [2.029, 9.421, 10.927], [1.354, 0.471, 12.866], [0.9, 5.006, 5.603], [4.873, 9.763, 10.179], [0.794, 8.922, 9.999], [7.827, 8.161, 10.404], [8.565, 10.278, 11.852], [4.967, 3.49, 6.208], [1.839, 7.519, 6.113], [2.259, 8.63, 13.618], [8.409, 1.913, 6.085], [7.998, 6.759, 7.96], [3.024, 1.074, 8.447], [6.08, 6.248, 23.043], [7.192, 4.498, 22.752], [4.633, 1.112, 20.47], [9.913, 0.995, 22.555], [6.614, 7.891, 15.103], [7.522, 2.749, 24.566], [5.478, 2.194, 15.79], [4.713, 2.745, 24.518], [9.912, 4.491, 22.55], [3.416, 0.995, 24.141], [3.453, 2.817, 20.7], [1.944, 0.994, 22.749], [7.193, 1.0, 22.753], [1.478, 9.833, 19.038], [0.828, 2.745, 23.032], [5.906, 6.228, 20.912], [0.83, 9.745, 23.034], [2.272, 9.746, 24.564], [2.271, 2.748, 24.558], [8.668, 4.495, 24.139], [0.83, 6.244, 23.033], [9.756, 4.522, 20.418], [8.007, 1.54, 17.617], [9.905, 2.631, 15.714], [6.081, 9.749, 23.041], [5.289, 7.777, 18.42], [9.602, 7.948, 20.466], [2.864, 11.195, 19.59], [4.664, 0.998, 22.558], [4.838, 7.875, 20.376], [1.946, 6.532, 19.373], [8.667, 0.997, 24.141], [7.524, 6.246, 24.568], [1.957, 2.706, 19.33], [9.966, 2.746, 24.511], [4.714, 6.247, 24.517], [1.942, 7.995, 22.75], [6.078, 2.748, 23.042], [5.406, 1.343, 18.559], [2.376, 6.7, 17.478], [3.416, 7.994, 24.142], [3.414, 4.495, 24.141], [4.287, 1.151, 16.899], [9.911, 7.994, 22.551], [4.714, 9.745, 24.514], [5.486, 9.777, 20.875], [2.271, 6.245, 24.563], [8.721, 6.187, 19.924], [5.982, 2.716, 20.781], [8.67, 7.996, 24.142], [7.524, 9.752, 24.568], [0.599, 2.818, 20.921], [4.482, 4.604, 20.403], [0.491, 9.747, 20.903], [4.663, 7.996, 22.558], [9.966, 6.243, 24.508], [4.663, 4.495, 22.559], [1.943, 4.497, 22.746], [9.966, 9.74, 24.51], [4.508, 9.84, 16.098], [2.778, 4.594, 19.122], [8.538, 2.917, 19.936], [2.127, 9.647, 17.184], [3.717, 8.232, 17.208], [0.6, 6.131, 20.909], [7.192, 7.999, 22.758], [9.634, 2.754, 17.614], [6.837, 2.924, 18.75], [3.451, 6.359, 20.695], [0.289, 4.101, 18.683], [5.488, 4.387, 18.633], [0.401, 7.998, 18.944], [0.417, 9.458, 15.245], [7.677, 1.656, 15.33], [9.934, 3.976, 13.89], [8.2, 10.118, 14.785], [4.706, 8.373, 14.119], [0.289, 1.192, 18.693], [5.702, 1.398, 11.654], [9.347, 11.336, 20.444], [7.517, 6.701, 17.49], [7.964, 3.191, 13.849], [6.24, 9.308, 12.308], [8.436, 9.413, 20.055], [8.329, 8.007, 13.094], [3.675, 4.717, 16.568], [8.091, 4.096, 17.571], [5.898, 3.607, 12.617], [4.132, 7.082, 15.692], [2.973, 8.45, 19.476]]}, "run_times": ["melt and quench of 2 cells with the learned potential PET-MAD, 64 runs (162 atoms): 2,029 to 4,530 s each on 4 vCPUs (AMD EPYC, Intel Xeon).", "r²SCAN relaxation, 128 runs (162 atoms): 105 to 1,453 s each on 16 vCPUs (AMD EPYC, Intel Xeon).", "HSE06 single point, 4 runs (162 atoms): 361 to 460 s each on 16 vCPUs (AMD EPYC)."]}